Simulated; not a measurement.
{"formula": "TiZrCu", "space_group": "I4/mmm", "property": "random alloy", "of": {"alloy": "(Ti1-xZrx)2Cu", "x": 0.5}, "method": {"name": "r²SCAN on a special quasirandom cell of 63 atoms, at 0 K and without the entropy of mixing", "program": "The DFT code, and icet 4.0 for the arrangement", "known_error": "We have no test on such alloys, and in our tests on eight alloys of two metals, the mixing energy missed the measured or fitted one by 17 meV per atom on average, and by 48 in Cu–Au."}, "notes": ["Neither end member was found to have moments, and the cell was calculated without spin.", "The formation energy is relative to ω-Zr (lower in r²SCAN than its usual form), ω-Ti (lower in r²SCAN than its usual form) and fcc Cu."], "structure": {"cell": {"a": 3.078, "c": 10.946}, "sites": [[{"Ti": 0.5, "Zr": 0.5}, "4e", 0, 0, 0.3428], ["Cu", "2a", 0, 0, 0]], "relaxed_in": "r²SCAN", "starting_structure": "one between the relaxed Ti2Cu and Zr2Cu, both begun in the structure of Ti2Cu, which is a calculated one from the Materials Project"}, "values": {"mixing_energy_meV_per_atom": 35.1, "interaction_parameter_eV_per_shared_site": 0.211, "formation_energy_eV_per_atom": -0.087, "density_g_per_cm3": 6.49, "volume_Å3_per_atom": 17.28, "volume_above_vegards_law_percent": 0.6}, "ground_state": {"method": "r²SCAN", "program": "dft", "energy_above_hull_meV_per_atom": 35}, "notes_on_the_results": {"notes": ["The mixing energy takes the end members on the cell's own k-points, and would be 35.0 meV per atom with them on their usual meshes. In our tests on small cells of metals, the k-points left errors of up to 4 meV per atom in the mixing energy.", "The structure is the supercell's average, in Ti2Cu's symmetry, and the atoms lie up to 0.38 Å from its sites. A learned potential took the relaxation's first steps, and DFT finished it.", "Another structure of this formula, one from OQMD in space group P4/nmm, lies 26 meV per atom below the crystal. That structure has a formation energy of −0.113 eV per atom and 17.1 Å³ per atom, and is listed with 6 atoms in its primitive cell. On its own mesh of k-points, that structure's gap is zero in r²SCAN."]}, "run_times": {"this_property": ["r²SCAN single point, 9 runs (3 atoms): from 3 s (243 k-points, spin-polarised) to 32 s (2,520 k-points) on 4 vCPUs (AMD EPYC), summing to 64 s.", "r²SCAN single point, 2 runs: 18 s (3 atoms, 2,520 k-points) and 6.5 min (63 atoms, 120 k-points) on 16 vCPUs (AMD EPYC).", "r²SCAN relaxation, 2 runs (3 atoms, 800 k-points, 6 steps): 6 to 8 s each on 4 vCPUs (AMD EPYC).", "r²SCAN relaxation, 3 runs: from 10 s (3 atoms, 3,888 k-points, 5 steps) to 6.7 min (63 atoms, 48 k-points, 6 steps) on 16 vCPUs (AMD EPYC), summing to 7.0 min.", "r²SCAN single point with band energies, 2 runs (3 atoms): 8 s (1,125 k-points, bands at 387 k-points) and 9 s (800 k-points, bands at 313 k-points) on 4 vCPUs (AMD EPYC).", "The learned potential PET-MAD, first guess at the structure, which DFT may not use (3 atoms): 10 s on 4 vCPUs (AMD EPYC).", "The learned potential PET-MAD, relaxations of the shaken end members, with the choice of their supercell (63 atoms): 26 s on 4 vCPUs (Intel Xeon).", "icet and the learned potential PET-MAD, search for a special quasirandom structure, and its relaxation to start DFT from (63 atoms): 35 s on 4 vCPUs (AMD EPYC).", "Together these used 3.9 vCPU-hours.", "Its runs, timed or not, include those on its pure end members."]}}